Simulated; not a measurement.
{"material": "amorphous Ti₀.₈Ga₀.₂O₁.₆₃N₀.₁₈ on GaN", "family": "amorphous insulators on GaN and silicon carbide", "design": {"channel": "GaN", "host": "Ti", "guest": "Ga", "share": 0.2, "nitrogen": 0.1}, "what": "one cell of amorphous Ti₀.₈Ga₀.₂O₁.₆₃N₀.₁₈", "formula": "Ga8Ti32N8O64", "method": "Quenched from the melt with the learned potential PET-MAD, which also gave the vibrations, and relaxed with its cell in r²SCAN (our DFT code). The gap with vibrations is from one snapshot, so its difference from the gap at rest is noisy. A gap is at Γ. It passes over one filled level for every 20 anions, and up to as many empty ones that are spread over fewer than ten atoms. The number of empty levels that are passed over is 0 in r²SCAN, 2 in HSE06, and in dielectric-dependent PBE0 0 at rest and 0 in the snapshot. So those four gaps may not all end on the same level. With no empty level passed over in each, and the same filled ones, the gaps would be 2.85, 3.90, 4.22 and 4.00 eV. Our DFT code is version 0.2.0, and VASP is version 6.6.1, in our patched build r10. PET-MAD gives forces in two ways, as the gradient of its energy and by a quicker direct prediction, which needn't agree with it. This cell was quenched with the gradient, and the glasses in the method's own check against measurements with the direct forces. The optical permittivity is from r²SCAN in VASP.", "check_against_measurements": {"summary": "Barriers for holes were compared with 18 photoemission values from three groups, mostly of simple oxides on GaN. A change of insulator within one group's values was 0.63 eV off, against 1.03 eV for predicting no change, but among the metal oxides alone it was hardly better than predicting no change. Barriers for electrons failed the same check (1.6 eV off, no better than no change), and oxynitrides, the interface's own dipole and the other properties are unchecked.", "properties": {"barrier for holes": {"bar": "missed, with an error in a change of 0.63 eV, where 0.5 was allowed and predicting no change gives 1.03", "least_change_taken_as_resolved": "0.65 eV"}}, "failed": {"barrier for electrons": "an error in a change of 1.63 eV, against a bar of 0.50 and 1.60 for predicting no change"}}, "known_limit": "Against 12 measured cases on GaN and SiC, ten of this method's conduction edges were within about 0.8 eV, as often high as low. MgO's was about 3 eV too low, and that of an oxide of Al and Ti 1.5 eV too high. So a change in the barrier for electrons between insulators was no better than predicting none.", "caveats": ["By our own rule, a cell is partly crystallised if its cations' strongest Bragg peak is over half a perfect crystal's. Glassy ones have 0.15 to 0.4 of it, and some lie between.", "The hybrid's gaps of these glasses can miss those of real films by about 2 eV either way. Silica's is 9.9 eV against a measured 8.9 (Afanas'ev and Stesmans, 2000), and MgO's barriers on GaN are 2.3 eV for holes and 0.1 for electrons, against a measured 1.2 and 2.8 (Supardan and colleagues, 2019)."], "quench_ps": 14.7, "partly_crystallised": false, "density_g_cm3": 3.65, "optical_permittivity_zz": 5.01, "gap_ev": {"r2scan": 2.852, "hse06": 4.262, "dielectric_dependent_pbe0": 4.218, "dielectric_dependent_pbe0_with_vibrations": 3.998}, "cations": {"Ga": {"anions_around": 4.5, "median_bond_angstrom": 1.893}, "Ti": {"anions_around": 5.281, "median_bond_angstrom": 1.926}}, "largest_force_left_ev_angstrom": 0.031, "structure_from_learned_potential": {"lattice_angstrom": [[11.384, 0.0, 0.0], [0.0, 11.384, 0.0], [0.0, 0.0, 11.384]], "sites_fractional": [["Ti", 0.8663, 0.6718, 0.131], ["Ga", 0.8562, 0.865, 0.7157], ["O", 0.67, 0.1352, 0.2385], ["Ti", 0.2636, 0.9108, 0.6128], ["N", 0.435, 0.8473, 0.6222], ["O", 0.0418, 0.5298, 0.6202], ["Ti", 0.5919, 0.7003, 0.976], ["Ti", 0.6395, 0.5278, 0.7956], ["Ti", 0.9438, 0.0457, 0.9049], ["O", 0.1396, 0.6289, 0.1734], ["Ti", 0.9293, 0.4146, 0.0478], ["O", 0.2907, 0.1999, 0.1564], ["O", 0.4954, 0.5284, 0.2253], ["O", 0.8381, 0.4456, 0.2007], ["O", 0.3213, 0.0697, 0.6474], ["O", 0.9876, 0.9432, 0.7873], ["O", 0.9556, 0.38, 0.8919], ["O", 0.309, 0.5715, 0.5622], ["O", 0.5831, 0.9902, 0.4393], ["Ti", 0.8407, 0.3146, 0.8052], ["O", 0.9148, 0.4152, 0.4446], ["O", 0.1261, 0.6802, 0.4234], ["O", 0.321, 0.8886, 0.4332], ["Ti", 0.3672, 0.1814, 0.5445], ["O", 0.6243, 0.3538, 0.1601], ["Ti", 0.0691, 0.7392, 0.2885], ["N", 0.8273, 0.3218, 0.6282], ["O", 0.4935, 0.7439, 0.1135], ["O", 0.857, 0.0097, 0.1765], ["O", 0.1334, 0.9581, 0.5412], ["O", 0.2745, 0.1773, 0.8623], ["Ti", 0.6057, 0.1695, 0.3848], ["Ti", 0.5691, 0.6633, 0.2323], ["Ti", 0.3487, 0.0376, 0.8311], ["O", 0.468, 0.3221, 0.9653], ["O", 0.2956, 0.5927, 0.019], ["Ti", 0.5645, 0.4241, 0.3315], ["Ti", 0.1604, 0.6258, 0.5676], ["O", 0.7185, 0.671, 0.8658], ["Ga", 0.9894, 0.9687, 0.4759], ["Ga", 0.7065, 0.9682, 0.5538], ["Ti", 0.6297, 0.6338, 0.5074], ["O", 0.3992, 0.0598, 0.9973], ["O", 0.066, 0.3979, 0.1207], ["O", 0.3226, 0.845, 0.0086], ["O", 0.0424, 0.0261, 0.0286], ["Ga", 0.6573, 0.046, 0.836], ["O", 0.6124, 0.9318, 0.0924], ["N", 0.1769, 0.8496, 0.2068], ["Ti", 0.776, 0.2928, 0.2164], ["Ga", 0.0548, 0.1897, 0.3418], ["O", 0.7033, 0.6828, 0.12], ["O", 0.7099, 0.3848, 0.8936], ["O", 0.8178, 0.2663, 0.064], ["Ga", 0.8776, 0.6228, 0.8575], ["Ti", 0.2043, 0.4822, 0.124], ["O", 0.9892, 0.878, 0.3414], ["Ti", 0.4423, 0.9221, 0.0787], ["Ti", 0.8901, 0.4855, 0.5992], ["N", 0.5384, 0.5537, 0.9287], ["Ti", 0.8514, 0.2541, 0.4684], ["O", 0.6305, 0.146, 0.9908], ["O", 0.9565, 0.8023, 0.1243], ["O", 0.2964, 0.4286, 0.2364], ["N", 0.6985, 0.9242, 0.7209], ["O", 0.4779, 0.2819, 0.339], ["O", 0.8638, 0.9104, 0.556], ["O", 0.6957, 0.191, 0.7641], ["O", 0.7912, 0.5915, 0.5253], ["O", 0.9212, 0.1751, 0.8222], ["Ti", 0.7163, 0.0435, 0.1002], ["Ti", 0.334, 0.2273, 0.0004], ["N", 0.5715, 0.6212, 0.6681], ["O", 0.2402, 0.9197, 0.7826], ["O", 0.6445, 0.7944, 0.5407], ["O", 0.2623, 0.3784, 0.9973], ["O", 0.1636, 0.2978, 0.3634], ["Ti", 0.2124, 0.7406, 0.0572], ["O", 0.1705, 0.7579, 0.6579], ["Ti", 0.3832, 0.4806, 0.9293], ["Ga", 0.0997, 0.8177, 0.7959], ["O", 0.5224, 0.4896, 0.4767], ["Ti", 0.6265, 0.3041, 0.0075], ["N", 0.9154, 0.5779, 0.0085], ["Ti", 0.6562, 0.2636, 0.6327], ["O", 0.4998, 0.0402, 0.7961], ["O", 0.7908, 0.0049, 0.9421], ["O", 0.5295, 0.1894, 0.5506], ["O", 0.8207, 0.507, 0.7517], ["Ti", 0.4187, 0.4726, 0.6195], ["O", 0.9206, 0.6456, 0.2852], ["O", 0.3942, 0.9666, 0.2217], ["Ti", 0.2547, 0.9632, 0.2994], ["O", 0.6804, 0.5652, 0.3386], ["O", 0.1116, 0.0581, 0.2705], ["O", 0.9057, 0.2356, 0.2979], ["N", 0.6982, 0.3116, 0.3896], ["Ti", 0.5636, 0.796, 0.7083], ["O", 0.3631, 0.4837, 0.7767], ["O", 0.3458, 0.3356, 0.5797], ["Ga", 0.8389, 0.5227, 0.3497], ["O", 0.5282, 0.8035, 0.8708], ["O", 0.3193, 0.1303, 0.4018], ["Ti", 0.0061, 0.9568, 0.1724], ["O", 0.5819, 0.3934, 0.6904], ["O", 0.1151, 0.7497, 0.938], ["O", 0.9747, 0.1346, 0.4776], ["Ti", 0.3039, 0.2746, 0.293], ["O", 0.9408, 0.7328, 0.7592], ["O", 0.7365, 0.1327, 0.5106], ["Ti", 0.4826, 0.8608, 0.4656], ["O", 0.5209, 0.7236, 0.3781]]}, "structure_after_r2scan": {"lattice_angstrom": [[11.351, 0.041, -0.097], [0.041, 11.45, -0.034], [-0.097, -0.034, 11.292]], "sites_fractional": [["Ti", 0.8652, 0.6744, 0.1324], ["Ga", 0.8549, 0.8639, 0.7136], ["O", 0.6697, 0.1356, 0.2361], ["Ti", 0.2638, 0.9093, 0.6155], ["N", 0.4361, 0.8466, 0.6202], ["O", 0.0437, 0.5293, 0.623], ["Ti", 0.5911, 0.702, 0.9749], ["Ti", 0.6413, 0.5264, 0.7958], ["Ti", 0.9443, 0.0432, 0.9057], ["O", 0.143, 0.6319, 0.1742], ["Ti", 0.9296, 0.4155, 0.049], ["O", 0.2857, 0.202, 0.1564], ["O", 0.4939, 0.5281, 0.2186], ["O", 0.8395, 0.4437, 0.2023], ["O", 0.3191, 0.0678, 0.6491], ["O", 0.9867, 0.9423, 0.7863], ["O", 0.9574, 0.3814, 0.8931], ["O", 0.3099, 0.5707, 0.5578], ["O", 0.5823, 0.9878, 0.4367], ["Ti", 0.8427, 0.3117, 0.8064], ["O", 0.9128, 0.4131, 0.4468], ["O", 0.1252, 0.6836, 0.4268], ["O", 0.3189, 0.8908, 0.4349], ["Ti", 0.3665, 0.1795, 0.5477], ["O", 0.6244, 0.3541, 0.1584], ["Ti", 0.0697, 0.7398, 0.2889], ["N", 0.8297, 0.3209, 0.6303], ["O", 0.4915, 0.7459, 0.1118], ["O", 0.8587, 0.0122, 0.176], ["O", 0.1291, 0.9529, 0.549], ["O", 0.2696, 0.1774, 0.8631], ["Ti", 0.6049, 0.1704, 0.3822], ["Ti", 0.567, 0.6623, 0.2303], ["Ti", 0.3473, 0.0382, 0.8351], ["O", 0.466, 0.3225, 0.9612], ["O", 0.2979, 0.5941, 0.0195], ["Ti", 0.5621, 0.4233, 0.326], ["Ti", 0.1613, 0.6242, 0.5701], ["O", 0.7177, 0.6726, 0.8654], ["Ga", 0.9877, 0.9683, 0.4768], ["Ga", 0.7053, 0.9683, 0.5514], ["Ti", 0.6289, 0.6312, 0.5068], ["O", 0.3989, 0.0637, 0.001], ["O", 0.068, 0.4022, 0.1235], ["O", 0.3215, 0.8496, 0.0063], ["O", 0.0459, 0.0232, 0.0286], ["Ga", 0.6572, 0.0453, 0.832], ["O", 0.6131, 0.9315, 0.0886], ["N", 0.1791, 0.8494, 0.2075], ["Ti", 0.7775, 0.2928, 0.2151], ["Ga", 0.0547, 0.1882, 0.3446], ["O", 0.7018, 0.6855, 0.1209], ["O", 0.7112, 0.3845, 0.8926], ["O", 0.82, 0.2673, 0.0631], ["Ga", 0.8783, 0.6247, 0.8574], ["Ti", 0.2064, 0.4853, 0.1252], ["O", 0.991, 0.8788, 0.3408], ["Ti", 0.4432, 0.9239, 0.0799], ["Ti", 0.8914, 0.4847, 0.6007], ["N", 0.5402, 0.5542, 0.9288], ["Ti", 0.8518, 0.2518, 0.4714], ["O", 0.6313, 0.1483, 0.9909], ["O", 0.956, 0.8025, 0.1255], ["O", 0.2956, 0.4303, 0.2421], ["N", 0.6975, 0.9239, 0.7184], ["O", 0.4775, 0.2815, 0.3346], ["O", 0.8616, 0.9093, 0.5532], ["O", 0.6957, 0.1905, 0.7631], ["O", 0.7919, 0.5907, 0.525], ["O", 0.9236, 0.1746, 0.8268], ["Ti", 0.7162, 0.0442, 0.0992], ["Ti", 0.3313, 0.23, 0.0005], ["N", 0.571, 0.6191, 0.6666], ["O", 0.2393, 0.9208, 0.7854], ["O", 0.6428, 0.7906, 0.54], ["O", 0.2629, 0.3819, 0.9974], ["O", 0.1629, 0.2958, 0.3681], ["Ti", 0.2171, 0.7421, 0.0575], ["O", 0.1755, 0.7538, 0.6631], ["Ti", 0.3843, 0.4818, 0.928], ["Ga", 0.1003, 0.8176, 0.7964], ["O", 0.5216, 0.4894, 0.4725], ["Ti", 0.625, 0.3054, 0.0044], ["N", 0.9124, 0.5783, 0.0106], ["Ti", 0.6553, 0.2636, 0.6306], ["O", 0.4981, 0.0417, 0.7979], ["O", 0.7903, 0.0056, 0.9403], ["O", 0.5297, 0.1862, 0.5498], ["O", 0.8194, 0.5093, 0.7518], ["Ti", 0.4205, 0.4716, 0.6163], ["O", 0.9222, 0.6443, 0.2863], ["O", 0.3989, 0.9664, 0.2252], ["Ti", 0.256, 0.9636, 0.298], ["O", 0.6798, 0.564, 0.3361], ["O", 0.1122, 0.0578, 0.2719], ["O", 0.905, 0.234, 0.3002], ["N", 0.6969, 0.3103, 0.3908], ["Ti", 0.5648, 0.7934, 0.7073], ["O", 0.3634, 0.4844, 0.7743], ["O", 0.3475, 0.335, 0.5775], ["Ga", 0.8398, 0.5233, 0.3508], ["O", 0.5264, 0.8047, 0.869], ["O", 0.3214, 0.1312, 0.4027], ["Ti", 0.0072, 0.9564, 0.1728], ["O", 0.582, 0.3939, 0.6881], ["O", 0.1143, 0.75, 0.9398], ["O", 0.9759, 0.1328, 0.4802], ["Ti", 0.3013, 0.2762, 0.2948], ["O", 0.9407, 0.7327, 0.758], ["O", 0.7372, 0.1324, 0.5101], ["Ti", 0.4815, 0.8597, 0.4617], ["O", 0.5168, 0.7213, 0.3756]]}, "run_times": ["r²SCAN and HSE06 on the channel's crystal in our DFT code (4 atoms): 11 s on 16 vCPUs (Intel Xeon).", "melt and quench of the insulator on the channel with PET-MAD, 10 runs (289 atoms): 580 to 1,475 s each on 16 vCPUs (AMD EPYC, Intel Xeon).", "r²SCAN relaxation of the stack in our DFT code, 10 runs (379 atoms): 404 to 750 s each on 16 vCPUs (Intel Xeon).", "melt, quench and vibrations of the glass with PET-MAD, on its energy's gradient, 6 runs (112 atoms): 4,351 to 4,649 s each on 4 vCPUs (AMD EPYC).", "r²SCAN relaxation of the glass in our DFT code, 6 runs (112 atoms): 147 to 460 s each on 16 vCPUs (AMD EPYC, Intel Xeon).", "levels of the glass in our DFT code, once with HSE06 and twice with dielectric-dependent PBE0, 6 runs (112 atoms): 397 to 775 s each on 16 vCPUs (AMD EPYC, Intel Xeon).", "r²SCAN bands of the glass on 2×2×2 k-points in our DFT code (112 atoms): 45 s on 16 vCPUs (Intel Xeon)."]}